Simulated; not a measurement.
{"formula": "Zn2PI", "space_group": "I-42d", "property": "Bader charges", "method": {"name": "r²SCAN+rVV10, with Bader's analysis of the density", "program": "our DFT code", "known_error": "In our tests on over 100 crystals, our DFT code's and VASP's mean charges of an element differed by 0.01 e in the median, and by about 0.3 e at most, in perchlorates, where our DFT code's match a calculation with all the electrons."}, "notes": ["A Bader charge is not an oxidation state: in a salt it's usually smaller, and in an alloy it also counts how the atoms share the space.", "Our own script averages the atoms' charges, and gives any maximum of the density on a bond between two like atoms of a non-metal or metalloid to those atoms.", "The values leave out spin–orbit coupling.", "The remaining notes are on the crystal's structure and ground state.", "The gap in r²SCAN+rVV10 is typically 20 to 30% too narrow, by our tests.", "With spin–orbit coupling a gap in r²SCAN+rVV10 is usually too narrow, so it needn't be nearer the real one than the gap without."], "structure": {"cell": {"a": 5.904, "c": 11.578}, "sites": [["Zn", "8d", 0.1627, 0.25, 0.125], ["P", "4a", 0, 0, 0], ["I", "4b", 0, 0, 0.5]], "relaxed_in": "r²SCAN+rVV10", "starting_structure": "a calculated one from the Open Quantum Materials Database"}, "values": {"mean_charges_e": {"Zn": 0.68, "P": -0.87, "I": -0.48}, "mean_basin_volumes_Å3": {"Zn": 16.4, "P": 27.1, "I": 41.0}}, "ground_state": {"method": "r²SCAN+rVV10", "program": "our DFT code", "energy_above_hull_meV_per_atom": 0, "magnetic_order": "none"}, "run_times": {"this_property": ["Our DFT code, r²SCAN+rVV10 single point with Bader charges (8 atoms, 200 k-points): 48 s on 4 vCPUs (Intel Xeon)."]}}